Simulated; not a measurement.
{"formula": "Y2Ir4ZnSn3", "space_group": "P-4m2", "property": "optical response and colour of a metal", "method": {"name": "r²SCAN", "program": "dft", "known_error": "In our tests on 21 metals, its reflectance near 633 nm missed the measured one by 4 percentage points in the median, but by 19 to 28 in copper, TiN and AuAl₂, and in an earlier test by 38 in VN."}, "notes": ["The spectrum is that of independent particles, without local fields or spin–orbit coupling. The free electrons' damping isn't calculated, but taken as 0.1 eV. The transitions between bands are smeared by 0.1 eV, and their lifetimes, which would smooth peaks and dips, are left out.", "A reflectance is a flat surface's at normal incidence, and the colour is that of its mirror reflection in daylight. They and ε are means over polarisations. The film is free-standing and has that mean ε, and the sunlight is AM1.5G. The sphere is far smaller than the wavelength, and a value for a range is a mean over photon energy.", "The lowest plasmon is taken as the first energy at which ε₁ rises through zero with an ε₂ under 2, or under 5 if that zero is sharp. The strongest peak of energy loss can lie far higher. Over 8 eV ε₁ often grazes zero, so the plasmon can be many eV wide, and another zero could have counted. Its energy hasn't been tested against measurement."], "values": {"unscreened_plasma_energy_of_free_electrons_eV": 3.82, "least_unscreened_plasma_energy_over_polarisations_eV": 3.06, "polarisation_of_plasmon_and_onset": "across c", "lowest_plasmon_eV": 14.28, "interband_onset_eV": null, "reflectance_percent": {"450 nm": 48, "550 nm": 51, "633 nm": 51, "650 nm": 51}, "permittivity_at_633_nm": {"ε1": 0.95, "ε2": 18}, "interband_ε2": {"0.5 eV": 62, "0.75 eV": 34, "1 eV": 26, "1.25 eV": 22, "1.5 eV": 21, "2 eV": 18, "3 eV": 13, "5 eV": 8.3}, "colour_CIELAB": {"L*": 77, "a*": -1, "b*": 3, "C*": 3}, "sunlight_absorbed_by_an_opaque_piece_percent": 44, "daylight_through_a_10_nm_film_percent": 26, "width_of_hyperbolic_range_eV": 0.0, "absorption_of_a_small_sphere_in_water_um2_per_um3": {"400 to 700 nm": 17, "700 to 1350 nm": 6.2}, "mean_interband_ε2_from_800_to_2500_nm": 30}, "structure": {"cell": {"a": 4.262, "c": 11.116}, "sites": [["Y", "2g", 0, 0.5, 0.2537], ["Ir", "1a", 0, 0, 0], ["Ir", "1b", 0.5, 0.5, 0], ["Ir", "2g", 0, 0.5, 0.6361], ["Zn", "1c", 0.5, 0.5, 0.5], ["Sn", "1d", 0, 0, 0.5], ["Sn", "2g", 0, 0.5, 0.8663]], "relaxed_in": "r²SCAN", "starting_structure": "a guess, made by putting other elements into a known structure and scaling its cell"}, "ground_state": {"method": "r²SCAN", "program": "dft", "energy_above_hull_meV_per_atom": 106, "magnetic_order": "none"}, "notes_on_the_results": {"notes": ["The free electrons' plasma energy is 3.82 eV (4.2 across c and 3.1 along c). The plasmon is given for light polarised across c, where the crystal conducts best. That polarisation's ε₁ first rises through zero at 1.08 eV, but with an ε₂ of 16 that is too damped to count as a plasmon. The lowest zero that is sharp, or has little loss, is the plasmon at 14.28 eV.", "Up to 8 eV, the mean ε₂ of the transitions between bands has a local peak of 6.5 at 7.1 eV. For light polarised across c, the ε₂ of the transitions between bands is already over 1 at 0.3 eV, the lowest energy that is looked at, so no onset is given. A clear window, in which it stays under 1 just above the plasmon, is looked for only where the plasmon lies under 5 eV.", "The absorption of a small sphere of it in water has no strong, clear peak between 0.5 and 5 eV, but rises to 56 μm² per μm³ by 5 eV. The sphere's plasmon needs ε₁ near −3.5 and a small ε₂.", "From 3.66 eV to 4.44 eV, ε₁ is negative for one polarisation and positive for another, and that is the widest of several such stretches. But to count as hyperbolic it has to be larger in size than ε₂ in both, and no such range is 0.05 eV wide. Within that stretch it comes nearest at 3.76 eV, where ε is 0.88 + 7.0i across c and −0.81 + 9.5i along c."]}, "run_times": {"this_property": ["r²SCAN single point with independent-particle optics (10 atoms, 294 k-points, 147-point k-mesh for the optics, 165 bands, k·p interpolation between the k-points): 2.3 min on 4 vCPUs (Intel Xeon)."]}}